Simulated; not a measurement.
{"formula": "HfO2", "space_group": "P4_2/nmc", "property": "a dopant's or impurity's charge states, levels and formation energy", "of": {"defect": "interstitial B"}, "series": ["Guests between the atoms in HfO2 (P4_2/nmc)", "B between the atoms in different crystals"], "results": {"r²SCAN": {"method": {"name": "r²SCAN supercell at one k-point, searched from several starting structures in PBEsol, corrected for its size, and set against HSE06's band edges", "program": "VASP 6.6.1 for the supercells and the alignment of the band edges, and our DFT code for the host's permittivities, gap in HSE06 and competing phases, with our own scripts for the search, the relaxations and the size correction", "known_error": "As it's run here, against 10 measured levels of interstitials (all in Si or Ge), this method was 0.08 eV off on average, or 7% of the gap (18% at worst), where guessing mid-gap is 27% off. Any that it didn't find in the gap (2) count as at its edge. That passed our mark. The tests of the method as it's run here weren't blind: the calculation, and our rules for which values count, were refined after results on those cases had been seen, though nothing was fitted to them. Formation energies were checked only for 8 interstitial 3d metals in Si, and were 0.43 eV (16%) from measured ones on average, and mostly too low.", "formation_energies": "They are VASP's, and aren't shifted to our DFT code's, since no repeat in that code gave one. Only one of the host's elements is set by our DFT code's formation energy of the host. VASP's PAW files here are lighter, and on 247 binary compounds such files' formation energies differed from our DFT code's by 2% on average, but by up to 0.6 eV an ion in oxides."}, "values": {"stable_charges": null, "transition_levels": null, "formation_energy_with_fermi_level_at_valence_band_top_eV": null, "formation_energy_with_fermi_level_in_mid_gap_eV": null}}, "HSE06": {"method": {"name": "HSE06 supercell at one k-point, with the atoms relaxed from where r²SCAN left them after a search in PBEsol, and corrected for its size", "program": "Our DFT code, after the semilocal runs in VASP 6.6.1, with our own scripts for the search, the relaxations and the size correction", "known_error": "As it's run here, against 9 measured levels of interstitials (all in Si or Ge), this method was 0.13 eV off on average, or 12% of the gap (28% at worst), where guessing mid-gap is 26% off. Any that it didn't find in the gap (2) count as at its edge. That missed our pass mark, since it lacked over a fifth of the levels. It gave no value for 1 more. The tests of the method as it's run here weren't blind: the calculation, and our rules for which values count, were refined after results on those cases had been seen, though nothing was fitted to them."}, "values": {"stable_charges": null, "transition_levels": null}}, "DD-RSH-CAM": {"method": {"name": "DD-RSH-CAM supercell at one k-point, with the atoms relaxed from where r²SCAN left them after a search in PBEsol, and corrected for its size", "program": "Our DFT code, after the semilocal runs in VASP 6.6.1, with our own scripts for the search, the relaxations and the size correction", "known_error": "As it's run here, against 9 measured levels of interstitials (all in Si or Ge), this method was 0.23 eV off on average, or 20% of the gap (54% at worst), and mostly too high, where guessing mid-gap is 26% off. Any that it didn't find in the gap (2) count as at its edge. That missed our pass mark, since it lacked over a fifth of the levels. It gave no value for 1 more. The tests of the method as it's run here weren't blind: the calculation, and our rules for which values count, were refined after results on those cases had been seen, though nothing was fitted to them."}, "values": {"stable_charges": null, "transition_levels": null}}}, "agreement": "No functional gave this defect settled charges or levels, so there are none to compare.", "explaining_quantities": {"about": "These are for the first supercell, and the charges that came out stable, except those whose energy is only an estimate. Each functional relaxes from the last one's structure, and stops once it's predicted to gain under 8 meV more (16 in r²SCAN, after its first step), so distances may be a few hundredths of an Å off its own minimum, or still the last one's. One k-point can split bonds that should be equal, by as much as 6% for a soft centre in a narrow gap, and so a splitting of that size doesn't show a real distortion. A guest's move off its site may be false too. Orbitals are Kohn–Sham ones at the supercell's one k-point, which misses the band edges, and count from that functional's own valence-band top with no correction for the cell's charge, so they aren't transition levels. The nearest atoms needn't all be bonded.", "host_band_edges_on_r²SCAN's_structure_with_the_mean_potentials_aligned": {"r²SCAN": {"valence_band_top_eV": 0.0, "conduction_band_bottom_eV": 5.25}, "HSE06": {"valence_band_top_eV": -0.68, "conduction_band_bottom_eV": 5.68}}, "r²SCAN": {"moments_and_shares": "within VASP's atomic spheres", "by_charge": {"+3": {"is_settled": false, "nearest_atoms_Å": {"O": [1.48, 1.48, 1.48, 1.48]}, "largest_move_of_a_host_atom_Å": 0.58, "the_cell's_moment_μB": 0, "highest_filled_orbital": {"eV": 0.11, "percent_on_the_guest": 0}, "lowest_empty_orbital": {"eV": 5.2, "percent_on_the_guest": 0}}, "-3": {"is_settled": false, "nearest_atoms_Å": {"O": [1.46], "Hf": [2.13, 2.16, 2.18]}, "largest_move_of_a_host_atom_Å": 1.35, "the_cell's_moment_μB": 0, "highest_filled_orbital": {"eV": 2.47, "percent_on_the_guest": 24}, "lowest_empty_orbital": {"eV": 5.36, "percent_on_the_guest": 2}}}}, "HSE06": {"moments_and_shares": "Hirshfeld's and Voronoi's, in our DFT code", "by_charge": {"+3": {"is_settled": false, "nearest_atoms_Å": {"O": [1.48, 1.48, 1.48, 1.48]}, "largest_move_of_a_host_atom_Å": 0.59, "the_cell's_moment_μB": 0, "highest_filled_orbital": {"eV": 0.08, "percent_on_the_guest": 0}, "lowest_empty_orbital": {"eV": 6.31, "percent_on_the_guest": 0}}, "-3": {"is_settled": false, "nearest_atoms_Å": {"O": [1.45], "Hf": [2.13, 2.17, 2.19]}, "largest_move_of_a_host_atom_Å": 1.36, "the_cell's_moment_μB": 0, "highest_filled_orbital": {"eV": 2.9, "percent_on_the_guest": 38}, "lowest_empty_orbital": {"eV": 6.48, "percent_on_the_guest": 4}}}}, "DD-RSH-CAM": {"moments_and_shares": "Hirshfeld's and Voronoi's, in our DFT code", "by_charge": {"+3": {"is_settled": false, "nearest_atoms_Å": {"O": [1.47, 1.47, 1.47, 1.47]}, "largest_move_of_a_host_atom_Å": 0.6, "the_cell's_moment_μB": 0, "highest_filled_orbital": {"eV": 0.06, "percent_on_the_guest": 0}, "lowest_empty_orbital": {"eV": 7.3, "percent_on_the_guest": 0}}, "-3": {"is_settled": false, "nearest_atoms_Å": {"O": [1.44], "Hf": [2.14, 2.18, 2.2]}, "largest_move_of_a_host_atom_Å": 1.35, "the_cell's_moment_μB": 0, "highest_filled_orbital": {"eV": 3.25, "percent_on_the_guest": 39}, "lowest_empty_orbital": {"eV": 7.48, "percent_on_the_guest": 4}}}}}, "structure": {"host": {"relaxed_in": "r²SCAN", "relaxed_by": "our DFT code", "origin_choice": 2, "cell": {"a": 3.576, "c": 5.202}, "sites": [["Hf", "2a", 0.75, 0.25, 0.75], ["O", "4d", 0.25, 0.25, 0.0538]], "starting_structure": "a calculated one from the Materials Project"}, "defect_in_r²SCAN": {"supercell_vectors_Å": [[3.576, 7.153, -5.202], [3.576, 7.153, 5.202], [7.153, -3.576, -5.202]], "the_16_nearest_atoms_from_the_guest_by_charge_Å": {"+3, not settled": [["O", -1.25, 0.0, -0.79], ["O", 1.25, 0.0, -0.79], ["O", 0.0, 1.25, 0.79], ["O", 0.0, -1.25, 0.79], ["O", 0.0, -1.89, -1.71], ["O", 0.0, 1.89, -1.71], ["O", -1.89, 0.01, 1.71], ["O", 1.89, 0.0, 1.71], ["Hf", -1.88, 1.87, -0.02], ["Hf", 1.87, 1.88, 0.02], ["Hf", -1.87, -1.88, 0.02], ["Hf", 1.88, -1.88, -0.02], ["Hf", 0.0, 0.0, -2.67], ["Hf", 0.0, 0.0, 2.67], ["O", -1.82, -0.03, -3.55], ["O", -0.03, 1.82, 3.54]], "-3, not settled": [["O", 1.24, 0.07, -0.76], ["Hf", -1.58, 0.17, 1.42], ["Hf", -0.02, 1.84, -1.15], ["Hf", 0.1, -1.68, -1.39], ["Hf", 1.77, 0.09, 1.32], ["O", 0.09, 0.14, 2.69], ["O", -2.16, -1.63, 0.51], ["O", 0.02, 0.03, -2.83], ["O", -1.96, 2.02, 0.42], ["O", 2.14, 2.0, 0.44], ["O", 2.3, -1.78, 0.53], ["O", -1.78, -1.83, -2.16], ["O", 0.12, -3.35, -0.19], ["O", -1.79, 1.86, -2.21], ["O", 1.74, 2.03, -2.29], ["O", 1.96, -1.96, -2.22]]}}}, "notes": {"on all the methods": ["Charges from +3 to −3 were calculated, in a supercell of 60 atoms whose images lie 9.5 Å apart. There, at one mean-value k-point, away from Γ, VASP relaxed 26 defect structures with PBEsol, and then, with r²SCAN, the best at each charge that the defect held. A relaxation stops, often at its first step in the second functional, once it is predicted to gain under 4 meV more in the first or 8 meV in the second (16 after its first step), and that gain is counted. One that runs out of steps may have up to 50 meV left. The size correction (after Kumagai and Oba) uses a static permittivity of 17 to 175 by axis.", "At a charge of 0, −1, −2 and −3 at least one starting structure didn't settle, or moved atoms too far out for this cell, and is left out. No sure result came of the search for a distortion that traps an electron at a charge of +3, so a lower state at a charge of +2 may have been missed.", "Only its likeliest places were calculated, so a lower one may have been missed.", "A guest that takes a host atom's site, and leaves that atom between the others, can count as this defect too, but the search often misses such forms. The values aren't compared with those of the two as separate defects, which may cost less.", "Only the nearest neighbours are listed, so longer bonds may be left out.", "Every value leaves out spin–orbit coupling, which in r²SCAN hardly changes the host's gap.", "The host was relaxed with its symmetry kept. On a coarser k-mesh that both codes took, VASP's gap with the supercell's PAW files differs from our DFT code's in HSE06 by −0.059 eV (−0.9%), and in DD-RSH-CAM by −0.156 eV (−2.1%). The conduction-band bottom is set by our DFT code's gap, so depths below it from VASP's cells would change by as much against VASP's own.", "DD-RSH-CAM's share of exact exchange comes from the electronic permittivity in r²SCAN, and wasn't made self-consistent. Fitted to the screening in the random-phase approximation on r²SCAN's bands, its inverse range is 1.53 Å⁻¹.", "The search can miss a lower structure. In the quickest 59 settled defects of a random sample, twelve further random starting structures at each charge that they held lowered the least energy at some Fermi level by over 0.1 eV in 8, in r²SCAN's first supercell, and by up to 1.3 eV (26% of that gap). This record's search had no such random structures.", "To scale any error here, 0.1 eV is 1.6% of this crystal's gap in HSE06. The tests and other runs of ours that the methods' notes cite mostly used earlier builds of the programs."], "on r²SCAN": ["The band edges are HSE06's, by our DFT code, 6.4 eV apart, with the top placed by VASP. Aligned by the mean electrostatic potential, HSE06's valence-band top lies 0.68 eV below r²SCAN's, and its conduction-band bottom 0.43 eV above r²SCAN's, whose gap is 5.25 eV with the supercell's settings. Unless it is said below, a deep level stays put while those edges move, so its depth changes by that edge's shift.", "The defect's levels aren't settled, since at a charge of −2 and −3 a rearrangement reached the far half of the cell. Started from the same rearrangement, the perfect supercell gains nothing that matters in PBEsol, so the rearrangement is the defect's own, and reaches too far for this cell.", "The study goes on without counting those runs of the defect, so none of the numbers below is settled. As the Fermi level rises through the gap, the defect's charge goes from +3 to −3. (+3/−3) lies 4.79 eV above the valence-band top and 1.58 eV below the conduction-band bottom. It takes more than one electron at once (negative U), and there the charge +2 lies 0.40 eV higher, +1 lies 0.94 eV higher, 0 lies 0.80 eV higher, −1 lies 0.34 eV higher and −2 lies 0.87 eV higher.", "At a charge of +3, it has 4 O at 1.48 Å. At a charge of −3, it has 1 O at 1.46 Å, and one O atom has moved 1.4 Å away from it.", "Formation energy, not settled: −0.28 eV with the Fermi level in mid-gap (−9.83 eV at the valence-band top and −0.21 eV at the conduction-band bottom), under the conditions of growth that favour the defect most, with a chemical potential, counted from the element at 0 K, of −0.19 eV for B, in equilibrium with solid HfB₂ from the Materials Project and solid HfB₂O₅ from the Materials Project. Where the energy is below zero, the defect would form until it had moved the Fermi level.", "At a charge of +2 the defect can capture a hole from the valence-band top, which frees 5.18 eV. Its luminescence isn't settled, since its levels aren't, so these numbers are only for information. The atoms then move, by 11.4 amu^½ Å in mass-weighted distance, and give 1.14 eV to phonons, so the emission peaks at 4.05 eV. Of that relaxation, 0.33 eV is the correction for the cell's size, mostly for the ions' polarisation beyond it. The motion and its forces are only those within the cell. By the forces that set off that motion, the phonons' mean energy is 59 meV, and so the Huang–Rhys factor is 19. That makes the band 0.61 eV wide at half its height in the cold, and 0.68 eV at 300 K. The two states' parabolas cross 3.6 eV up, which is the classical barrier to capture without light. Any error in HSE06's gap passes into these energies. This capture is at the level (+3/+2), 5.18 eV above the valence-band top and 1.18 eV below the conduction-band bottom. That isn't among the levels above, since the state at a charge of +2 misses being stable by 0.40 eV where it comes nearest. In that state, with one unpaired electron and 61% of the atoms' spin on six Hf, it has 4 O at 1.47 Å.", "These further numbers aren't settled. States at a charge of −2 and −3 aren't counted, since a rearrangement reached the far half of the cell. If they are counted, then by r²SCAN's own states, at +3, +2, +1, 0, −1, −2 and −3, (+3/−3) lies 1.70 eV below the conduction-band bottom, and the uncounted state at a charge of −2 misses being stable by 1.75 eV. At a charge of +2 the search for a trapped electron found one that is bound by 0.81 eV, but without the electron that structure relaxes in PBEsol to 0.15 eV below the counted one at +3. The distortion that traps the electron costs 0.93 eV, so that its light would peak at 4.62 eV.", "The chemical potentials rest on energies at 0 K in r²SCAN, by our DFT code, of the elements, the host and any competing phases, each relaxed within its symmetry and searched for lower magnetic states in small cells. Those phases were picked from lists of known and predicted crystals by earlier calculations and learned potentials' estimates, so one may have been missed. Unmeasured cells that seem to be only the host with a little of the guest weren't counted."], "on HSE06": ["The defect's levels aren't settled, since at a charge of −2 and −3 a rearrangement reached the far half of the cell. Started from the same rearrangement, the perfect supercell gains nothing that matters in PBEsol, so the rearrangement is the defect's own, and reaches too far for this cell. The study goes on without counting those runs of the defect, so none of the numbers below is settled.", "Our DFT code then relaxed the perfect cell and nine of the defect's structures in HSE06, on the same lattice. The perfect cell's atoms moved by up to 0.02 Å, which gained 0.04 eV, and the defect's structures were given the same moves beforehand. The valence-band top and the gap of 6.33 eV are HSE06's by our DFT code for the crystal's own cell, whose atoms were relaxed likewise, but on a k-mesh and with its symmetry kept. That narrowed the gap by 0.03 eV.", "At each structure's end our DFT code searched for a lower electronic state, with the net spin free. The atoms were held in that search, so it can miss a state that is lower only once they have moved. For the states that count it found none more than 0.03 eV lower.", "As the Fermi level rises through the gap, the defect's charge goes from +3 to −3. (+3/−3) lies 4.92 eV above the valence-band top and 1.42 eV below the conduction-band bottom. It takes more than one electron at once (negative U), and there the charge +2 lies 0.33 eV higher, +1 lies 1.00 eV higher, 0 lies 0.92 eV higher, −1 lies 0.35 eV higher and −2 lies 0.99 eV higher.", "Counting from the valence-band top, the study from r²SCAN's energies, in HSE06's gap of 6.37 eV on r²SCAN's structure, has (+3/−3) at 4.79 eV.", "At a charge of +3, it has 4 O at 1.48 Å. At a charge of −3, it has 1 O at 1.45 Å, and one O atom has moved 1.4 Å away from it.", "The defect's own relaxation in HSE06 gained 0.04 eV at +3, 0.05 eV at +2, 0.03 eV at +1, 0.03 eV at 0, 0.04 eV at −1, 0.02 eV at −2 and 0.03 eV at −3.", "At a charge of +2 the defect can capture a hole from the valence-band top, which frees 5.25 eV. Its luminescence isn't settled, since its levels aren't, so these numbers are only for information. The atoms then move, by 11.4 amu^½ Å in mass-weighted distance, and give 1.13 eV to phonons, so the emission peaks at 4.12 eV. Of that relaxation, 0.34 eV is the correction for the cell's size, mostly for the ions' polarisation beyond it. The motion and its forces are only those within the cell. By the forces that set off that motion, the phonons' mean energy is 59 meV, and so the Huang–Rhys factor is 19. That makes the band 0.61 eV wide at half its height in the cold, and 0.67 eV at 300 K. The two states' parabolas cross 3.8 eV up, which is the classical barrier to capture without light. Any error in HSE06's gap passes into these energies. This capture is at the level (+3/+2), 5.25 eV above the valence-band top and 1.09 eV below the conduction-band bottom. That isn't among the levels above, since the state at a charge of +2 misses being stable by 0.33 eV where it comes nearest. In that state, with one unpaired electron and 63% of the atoms' spin on six Hf, it has 4 O at 1.47 Å.", "These further numbers aren't settled. States at a charge of −2 and −3 aren't counted, since a rearrangement reached the far half of the cell before the hybrid's own relaxation. If they are counted, then by HSE06's own states, at +3, +2, +1, 0, −1, −2 and −3, (+3/−3) lies 1.53 eV below the conduction-band bottom, and the uncounted state at a charge of −2 misses being stable by 1.74 eV."], "on DD-RSH-CAM": ["The defect's levels aren't settled, since at a charge of −2 and −3 a rearrangement reached the far half of the cell. Started from the same rearrangement, the perfect supercell gains nothing that matters in PBEsol, so the rearrangement is the defect's own, and reaches too far for this cell. The study goes on without counting those runs of the defect, so none of the numbers below is settled.", "Our DFT code then relaxed the perfect cell and nine of the defect's structures in DD-RSH-CAM, on the same lattice. The perfect cell's atoms moved by up to 0.02 Å, which gained 0.02 eV, and the defect's structures were given the same moves beforehand. The valence-band top and the gap of 7.35 eV are DD-RSH-CAM's by our DFT code for the crystal's own cell, whose atoms were relaxed likewise, but on a k-mesh and with its symmetry kept. That narrowed the gap by 0.01 eV. DD-RSH-CAM's share of exact exchange falls from 100% at short range to 21% at long range, which is the inverse of the crystal's electronic permittivity, and is half way between at 0.3 Å. Where a band edge is made of d levels whose shell isn't full, DD-RSH-CAM's gap can be far too wide: by 1 to 3 eV in the monoxides from MnO to NiO (Liu et al., 2020, J. Phys.: Condens. Matter 32, 015502). In our tests it is 0.7 eV too wide in TiO₂, whose shell is empty, and in LiCoO₂, whose cobalt has no moment, it is 6.5 eV where HSE06 gives 4.2.", "At each structure's end our DFT code searched for a lower electronic state, with the net spin free. The atoms were held in that search, so it can miss a state that is lower only once they have moved. For the states that count it found none more than 0.03 eV lower.", "As the Fermi level rises through the gap, the defect's charge goes from +3 to −3. (+3/−3) lies 5.62 eV above the valence-band top and 1.73 eV below the conduction-band bottom. It takes more than one electron at once (negative U), and there the charge +2 lies 0.30 eV higher, +1 lies 1.09 eV higher, 0 lies 1.00 eV higher, −1 lies 0.47 eV higher and −2 lies 0.99 eV higher.", "Counting from the valence-band top, the study from r²SCAN's energies, in HSE06's gap of 6.4 eV, has (+3/−3) at 4.79 eV. That puts (+3/−3) 1.58 eV below HSE06's conduction-band bottom.", "At a charge of +3, it has 4 O at 1.47 Å. At a charge of −3, it has 1 O at 1.44 Å, and one O atom has moved 1.3 Å away from it.", "The defect's own relaxation in DD-RSH-CAM gained 0.06 eV at +3, 0.06 eV at +2, 0.04 eV at +1, 0.04 eV at 0, 0.04 eV at −1, 0.02 eV at −2 and 0.03 eV at −3.", "At a charge of +2 the defect can capture a hole from the valence-band top, which frees 5.92 eV. Its luminescence isn't settled, since its levels aren't, so these numbers are only for information. The atoms then move, by 11.3 amu^½ Å in mass-weighted distance, and give 1.18 eV to phonons, so the emission peaks at 4.75 eV. Of that relaxation, 0.33 eV is the correction for the cell's size, mostly for the ions' polarisation beyond it. The motion and its forces are only those within the cell. By the forces that set off that motion, the phonons' mean energy is 61 meV, and so the Huang–Rhys factor is 19. That makes the band 0.63 eV wide at half its height in the cold, and 0.69 eV at 300 K. The two states' parabolas cross 4.8 eV up, which is the classical barrier to capture without light. Any error in DD-RSH-CAM's gap passes into these energies. This capture is at the level (+3/+2), 5.92 eV above the valence-band top and 1.43 eV below the conduction-band bottom. That isn't among the levels above, since the state at a charge of +2 misses being stable by 0.30 eV where it comes nearest. In that state, with one unpaired electron and 62% of the atoms' spin on six Hf, it has 4 O at 1.46 Å.", "These further numbers aren't settled. States at a charge of −2 and −3 aren't counted, since a rearrangement reached the far half of the cell before the hybrid's own relaxation. If they are counted, then by DD-RSH-CAM's own states, at +3, +2, +1, 0, −1, −2 and −3, (+3/−3) lies 1.83 eV below the conduction-band bottom, and the uncounted state at a charge of −2 misses being stable by 1.80 eV."]}, "run_times": ["HSE06 single point, with a search for lower states, in our DFT code, 2 runs (60 to 61 atoms): 102 to 285 s each on 8 vCPUs (AMD EPYC).", "HSE06 relaxation, with a search for lower states, in our DFT code, 11 runs (60 to 61 atoms): 189 to 1,652 s each on 8 vCPUs (AMD EPYC, Intel Xeon).", "HSE06 band edges of the host in our DFT code (6 atoms): 10 s on 16 vCPUs (AMD EPYC).", "HSE06 relaxation of the host's own cell in our DFT code (6 atoms): 26 s on 8 vCPUs (Intel Xeon).", "HSE06 band edges of the host in our DFT code (6 atoms): 33 s on 8 vCPUs (Intel Xeon).", "DD-RSH-CAM single point, with a search for lower states, in our DFT code, 2 runs (60 to 61 atoms): 470 to 475 s each on 8 vCPUs (AMD EPYC, Intel Xeon).", "DD-RSH-CAM relaxation, with a search for lower states, in our DFT code, 11 runs (60 to 61 atoms): 292 to 3,761 s each on 8 vCPUs (AMD EPYC, Intel Xeon).", "DD-RSH-CAM band edges of the host in our DFT code (6 atoms): 11 s on 16 vCPUs (AMD EPYC).", "DD-RSH-CAM relaxation of the host's own cell in our DFT code (6 atoms): 35 s on 8 vCPUs (AMD EPYC).", "DD-RSH-CAM band edges of the host in our DFT code (6 atoms): 24 s on 8 vCPUs (AMD EPYC)."]}